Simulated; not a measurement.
{"formula": "CeHo3S6", "space_group": "P2_1/m", "property": "a calculation that gave no result", "of": {"calculation": "the dielectric response"}, "method": {"name": "the dielectric response, for the crystal as relaxed in r²SCAN", "program": "our DFT code"}, "notes": ["Perturbation theory here doesn't take r²SCAN with spin. So this calculation moves atoms for the vibrations and the Born charges, and takes the electronic permittivity from HSE06, or failing that from PBEsol. It also repeats the whole in PBEsol, for comparison.", "The remaining notes are on the crystal's structure and ground state.", "Ho is calculated as trivalent, with its 4f electrons held in the core, so their moment and levels are left out. Its PAW file is pslibrary's, regenerated with an added f projector that was set by agreement with VASP.", "r²SCAN leaves the 4f electron of trivalent Ce at the Fermi level, which can make an insulator a metal. A partly filled 4f shell has several states in r²SCAN, and a calculation can end in one that is up to 0.1 eV per atom above the lowest.", "Beside the open 4f shell of trivalent Ce, Eu or Yb, the gap in r²SCAN usually opens at the 4f levels, and was 4 to 8 times too narrow in our tests on five oxides.", "r²SCAN can choose the wrong magnetic order, or give one to a crystal that really has none."], "caution": "The crystal's structure or ground state is in some doubt; see the notes after the results.", "structure": {"cell": {"a": 11.041, "b": 3.98, "c": 11.305, "beta": 108.8}, "sites": [["Ce", "2e", 0.0494, 0.25, 0.1944], ["Ho", "2e", 0.1611, 0.25, 0.587], ["Ho", "2e", 0.4422, 0.25, 0.3331], ["Ho", "2e", 0.6792, 0.25, 0.0015], ["S", "2e", 0.1192, 0.25, 0.9631], ["S", "2e", 0.394, 0.25, 0.558], ["S", "2e", 0.478, 0.25, 0.1115], ["S", "2e", 0.7329, 0.25, 0.7714], ["S", "2e", 0.8033, 0.25, 0.2511], ["S", "2e", 0.9178, 0.25, 0.5928]], "relaxed_in": "r²SCAN", "starting_structure": "a calculated one from the Materials Project"}, "ground_state": {"method": "r²SCAN", "program": "our DFT code", "energy_above_hull_meV_per_atom": 0, "magnetic_order_without_the_4f_moments_of_Ho": "ferromagnetic", "kind_of_order_is_decided_in_this_method": false}, "notes_on_the_results": {"notes": ["The electrons, or their response, did not reach self-consistency.", "The remaining notes are on the crystal's structure and ground state.", "The magnetic order is undecided, since the lowest states are too close to rank with confidence.", "The gap depends on the order: in r²SCAN and on the same k-points, another state, with opposed spins and no net moment, has a gap that is 0.06 eV wider."]}, "run_times": {"this_calculation": ["Our DFT code, r²SCAN finite-difference Γ-point phonons with their ground state, with its SCF unconverged, 2 runs (20 atoms, 90 k-points, spin-polarised): 4.2 to 12 min each on 16 vCPUs."]}}